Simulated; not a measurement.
{"formula": "CrGeOS", "space_group": "P1", "property": "refractive index and optical absorption", "method": {"name": "r²SCAN by independent particles, moved to HSE06's gap, without excitons, local fields, phonons or spin–orbit coupling", "program": "dft", "known_error": "We have no test on magnets, and in our tests on 54 other crystals with direct gaps over 1.2 eV, it missed the refractive index measured below the gap by 3% on average."}, "notes": ["In a magnet one shift for all transitions is crude, and those within an ion's own shell, which colour many such crystals, are missing.", "The onsets share the error of HSE06's gap. In our tests on 44 magnetic insulators of 3d metals, HSE06 missed the measured gap, mostly an edge of absorption, by 0.7 eV on average, and was usually too wide.", "The remaining notes are on the crystal's structure and ground state.", "r²SCAN can choose the wrong magnetic order, or give one to a crystal that really has none."], "caution": "The crystal's structure or ground state is in some doubt; see the notes after the results.", "values": {"refractive_index_at_long_wavelengths": 2.84, "electronic_permittivity": 8.13, "refractive_index_at_589_nm": 2.64, "refractive_index_at_589_nm_by_polarisation": {"at 39° from b": 2.34, "at 19° from a": 2.61, "nearly perpendicular to the ab plane": 2.93}, "birefringence_at_long_wavelengths": 0.675, "birefringence_at_589_nm": 0.592, "abbe_number": null, "onset_of_direct_absorption_at_1_per_μm_eV": 1.74, "onset_above_band_gap_eV": 0.24, "onset_of_direct_absorption_at_10_per_μm_eV": 1.79, "direct_absorption_at_589_nm_per_μm": 15, "efficiency_of_an_ideal_solar_cell_0.5_μm_thick_by_direct_absorption_percent": 23.5}, "structure": {"cell": {"a": 3.201, "b": 4.836, "c": 5.116, "alpha": 108.4, "beta": 90.17, "gamma": 109.07}, "sites": [["Cr", "1a", 0, 0, 0], ["Ge", "1a", 0.8328, 0.6645, 0.373], ["O", "1a", 0.6264, 0.2548, 0.1699], ["S", "1a", 0.31, 0.6146, 0.7209]], "relaxed_in": "r²SCAN", "starting_structure": "a calculated one from the Alexandria database"}, "ground_state": {"method": "r²SCAN", "program": "dft", "energy_above_hull_meV_per_atom": 375, "magnetic_order": "antiferromagnetic"}, "notes_on_the_results": {"notes": ["Every transition is moved up by 0.85 eV, which makes the least direct gap 1.74 eV, as in HSE06. The band gap in HSE06 is 1.50 eV, and without phonons nothing is absorbed between the two.", "The transition across r²SCAN's least direct gap is weak: its Kane energy 2|p|²/m is 0.32 eV, as a mean over polarisations. No transition at that point up to 3.0 eV higher has a mean Kane energy of 1 eV. But absorption is strong just above that gap, so the transition across the least direct gap doesn't describe the edge.", "The polarisations' onsets lie close together: their spread, from where one reaches 1 per μm to where all do, is 0.02 eV.", "Up to 9 eV, the mean ε₂, smoothed by 0.1 eV, has peaks of 5.7 at 1.9 eV, 6.7 at 3.2 eV, 9.7 at 5.3 eV and 9.2 at 5.9 eV.", "Light of 589 nm lies above the direct gap, so the index there is the real part of a complex one, which we haven't tested and which can change fast with the wavelength. The mean index doesn't rise from 656 nm to 486, where it is 3.41 and 3.31, so it has no Abbe number.", "The mean indices, the absorption, its onsets and the efficiency are from n and k averaged over the three principal polarisations, whose permittivities are the eigenvalues of the complex tensor. The electronic permittivity is the mean of those eigenvalues in the static limit, and so needn't be the mean index squared. At 589 nm the three polarisations have indices of 2.51, 2.62 and 2.80, and coefficients 4πk/λ of 16, 8.8 and 21 per μm. The principal polarisations aren't all linear here, so their indices differ from those of linear ones, which give the birefringence. Where the polarisations differ much, a real film or powder can be far from their mean, depending on its grains' size and orientation.", "Sunlight (AM1.5G) offers 29.1 mA/cm² above the band gap of 1.50 eV, of which a film 500 nm thick on a mirror, with no reflection at its front, absorbs 21.4 by direct transitions. With only the radiative loss of a perfect absorber with that gap, a film's efficiency would be 23.5%.", "The remaining notes are on the crystal's structure and ground state.", "The crystal's relaxation moved far from the starting structure.", "The crystal's structure is within 0.1 Å of space group Cm.", "The crystal's relaxation began in space group Cm with 4 atoms in the primitive cell, and didn't keep that symmetry.", "Without a U, the gap in r²SCAN of a compound with moments on an open d shell can be several times too narrow."]}, "run_times": {"this_property": ["HSE06 single point with band energies (8 atoms, 60 k-points, bands at 11 k-points, spin-polarised): 82 s on 16 vCPUs (Intel Xeon).", "PBEsol+U single point (8 atoms, 18 k-points, spin-polarised): 33 s on 4 vCPUs (Intel Xeon).", "PBEsol+U single point (8 atoms, 18 k-points, spin-polarised): 7 s on 16 vCPUs (Intel Xeon).", "PBEsol+U search for the lowest filling of the orbitals (8 atoms, 18 k-points, spin-polarised, light settings): 5 s on 4 vCPUs (Intel Xeon).", "HSE06 single point with band energies (8 atoms, 60 k-points, bands at 11 k-points, spin-polarised): 8.6 min on 16 vCPUs (Intel Xeon).", "r²SCAN single point with independent-particle optics, 2 runs (8 atoms, 288 k-points, spin-polarised): 6.2 min (1 k-point for the optics, 22 empty bands) and 34 min (39 empty bands, k·p interpolation between the k-points) on 4 vCPUs (Intel Xeon).", "Together these used 5.4 vCPU-hours."]}}